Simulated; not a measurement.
{"material": "amorphous SiO₂/largely crystalline HfO₂ with an oxide layer of 75% Yb and 25% Sr", "family": "dipole layers between amorphous silica and largely crystalline hafnia", "design": {"dopant": "Yb", "codopant": "Sr", "share": 25}, "added_cations_1e14_per_cm2": {"Sr": 1.81, "Yb": 5.44}, "method": "Learned potentials made this structure. NEP89 quenched the two films, and PET-MAD relaxed them, and then, with every mass set to 25 u, melted the middle of the stack at 5000 K, held it at 3200 K for 4.5 ps, cooled it to 1400 K in 9 ps and then to 100 K, and relaxed it. r²SCAN in VASP at 420 eV (PAW, Γ point, dipole correction) then relaxed it for up to 12 steps, towards 0.12 eV/Å. Atoms tagged 0 stayed where the potentials put them, and those tagged 2 moved as one body. A threshold shift is the vacuum step of a blank, which is the same stack with a layer of HfO₂, less this stack's. The learned potential is poor for open 4f shells, so it melted Lu in place of Yb, and only the DFT relaxation tells the two apart. There Yb is trivalent, with its 4f electrons held in the core, so their levels are left out of the gap. Our DFT code has no PAW file of Eu, Gd or Yb with 4f in the core, so VASP calculated these cells. The undoped ones are our DFT code's.", "check_against_measurements": "This method missed its check: for six elements, differences between mean shifts were 0.32 V off, where 0.25 was allowed and predicting no change gives 0.44. That supports a large change's direction, and not its size. The other quantities are unchecked. Measured with Sr alone, in other stacks: the most negative of five caps of unknown dose (Kirsch et al., Applied Physics Letters, 2008), whose shifts were 0.25 to 0.6 V in size (Sivasubramani et al., VLSI Symposium 2007). No measured shift was compared for Yb.", "limits": "There is no silicon channel, gate metal or fixed charge, and the layer was put at the interface by hand. The potentials have no explicit long-range electrostatics. PET-MAD's energies favour large dipoles more than r²SCAN's do, so it probably exaggerates differences between layers. The slab's free faces can set its gap. The melt's height is fixed by an assumed volume for each oxide, which the added thickness mostly repeats.", "note": "This is one small glass. Its step scatters from glass to glass by 0.6 to 1.2 V, depending on the layer, so only the mean of many is a prediction. A state's shares are of its weight inside VASP's PAW spheres, and another division would give other shares.", "zero_of_the_shifts": "The blank only adds HfO₂ to HfO₂, which should shift nothing, yet its vacuum step lies 0.26 ± 0.05 V from that of the stack with no layer, for an unknown cause. So the zero of these shifts is unsure by about that much, and those from the blank were mostly more negative than the measured ones.", "threshold_shift_of_all_cells_V": {"mean": -0.468, "standard_error": 0.078, "cells": 127, "mean_from_the_stack_with_no_layer": -0.205}, "r2SCAN": {"vacuum_step_hafnia_less_silica_eV": -1.602, "slab_gap_eV": 3.628, "highest_filled_state_shares": {"O": 0.82, "Si": 0.0, "Hf": 0.0, "Sr": 0.0, "Yb": 0.18}, "lowest_empty_state_shares": {"O": 0.15, "Si": 0.0, "Hf": 0.85, "Sr": 0.0, "Yb": 0.0}, "threshold_shift_V": -0.021, "largest_force_left_eV_per_angstrom": 0.158, "dopants": {"Sr": {"effective_coordination_number": 6.3, "oxygen_bond_angstrom": 2.638, "share_of_its_oxygens_on_Si": 0.8, "share_of_its_oxygens_on_Hf": 0.27}, "Yb": {"effective_coordination_number": 4.89, "oxygen_bond_angstrom": 2.171, "share_of_its_oxygens_on_Si": 0.34, "share_of_its_oxygens_on_Hf": 0.72}}, "Si_O_Si_bridges": 42, "oxygens_on_one_Si": 12, "O_O_bonds": 0}, "structure_from_the_learned_potentials": {"cell_angstrom": [10.5, 10.5, 29.0], "elements": "O Si O Si O O O Si Si Si Si O O O O O O O Si O O O O O O O O Si Si O O O Si Si Si Si O O O O O Si O Si Si O O Si O O O Si Si Si O O Si O O O O O O O O O O Si Si O O Si O O O O Hf O Hf O Hf O O O O O O O Hf O O O O Hf O Hf Hf Hf Hf Hf O O O O O O O O Hf Hf O O O O O O O O Hf Hf O O Hf O Hf O O Hf O Hf O Hf O O Hf O Hf O Hf Hf O Hf O O Sr O Yb Yb O O O Yb O O Yb O O O O Yb Yb Sr O", "tags": "1110001101110111100011001101110100101100111100011110000000010000010000011221121111111212211212212211222212111121112221121222222221121121221211221111111111111111111", "positions_angstrom": [[9.145, 2.151, 12.548], [1.684, 6.341, 15.333], [6.356, 2.758, 9.573], [8.991, 2.382, 6.31], [5.299, 9.043, 7.209], [9.316, 6.219, 5.224], [0.088, 4.282, 18.175], [8.774, 0.918, 11.531], [4.609, 7.704, 7.792], [1.862, 7.07, 12.343], [2.879, 1.714, 12.355], [1.68, 10.233, 9.99], [9.418, 9.768, 7.572], [10.046, 10.383, 11.646], [7.028, 5.407, 9.637], [5.876, 4.441, 11.666], [4.474, 4.876, 9.576], [3.86, 3.095, 8.098], [1.38, 1.75, 6.669], [6.755, 5.609, 5.217], [1.333, 7.061, 13.913], [4.656, 7.687, 9.384], [10.026, 8.776, 5.223], [5.055, 3.831, 5.958], [1.288, 1.876, 12.808], [8.587, 1.34, 9.977], [8.08, 2.36, 7.664], [5.945, 4.245, 10.094], [0.534, 4.972, 10.408], [7.383, 0.41, 12.079], [10.437, 7.407, 7.422], [3.028, 1.772, 10.711], [5.292, 5.45, 5.89], [2.692, 6.386, 6.241], [2.64, 0.866, 9.382], [8.342, 5.941, 8.85], [0.387, 5.723, 16.042], [9.736, 5.464, 9.565], [0.071, 2.704, 6.583], [8.96, 0.892, 5.606], [1.852, 4.469, 9.602], [0.597, 9.452, 10.829], [0.14, 3.699, 11.295], [4.116, 0.02, 14.382], [9.948, 10.167, 6.074], [8.339, 5.241, 7.409], [8.464, 3.611, 5.391], [7.392, 1.658, 8.925], [3.287, 0.208, 12.909], [3.944, 8.931, 14.75], [9.377, 2.029, 15.437], [4.161, 2.634, 6.576], [5.199, 0.071, 7.724], [8.218, 5.172, 5.79], [0.951, 0.298, 6.071], [2.693, 2.35, 5.904], [10.4, 7.28, 5.791], [2.547, 5.174, 7.334], [3.906, 0.121, 8.703], [10.288, 8.505, 9.844], [8.208, 7.57, 8.691], [5.4, 6.366, 7.257], [3.919, 6.022, 5.207], [6.625, 0.3, 8.432], [1.715, 1.569, 8.233], [1.35, 8.6, 11.971], [4.995, 1.237, 6.598], [9.597, 8.398, 8.422], [3.162, 4.442, 8.662], [3.12, 7.67, 7.135], [1.366, 6.71, 5.39], [0.051, 2.979, 12.726], [5.613, 2.953, 15.669], [1.689, 9.744, 23.789], [1.69, 6.246, 23.793], [0.042, 3.958, 13.988], [4.45, 4.54, 19.613], [1.687, 2.743, 23.789], [6.654, 2.697, 17.318], [0.009, 6.193, 20.138], [4.097, 1.218, 19.623], [8.075, 5.978, 19.349], [2.174, 8.319, 19.143], [10.204, 8.033, 18.148], [4.923, 9.746, 19.966], [4.094, 4.496, 21.78], [5.729, 4.391, 18.073], [9.343, 4.501, 21.778], [2.84, 7.994, 23.365], [5.678, 0.312, 14.221], [0.579, 9.984, 16.405], [9.347, 7.993, 21.78], [0.051, 2.661, 20.175], [2.836, 0.994, 23.362], [6.614, 0.996, 21.976], [1.264, 2.504, 18.443], [0.254, 9.744, 22.26], [5.504, 6.245, 22.264], [4.003, 7.794, 19.584], [8.847, 7.925, 19.562], [9.34, 1.0, 21.777], [1.369, 4.496, 21.975], [9.38, 9.748, 23.728], [9.378, 2.748, 23.729], [3.137, 5.926, 18.92], [9.382, 6.245, 23.735], [3.0, 3.092, 19.222], [6.446, 7.869, 12.327], [9.241, 0.283, 16.185], [9.239, 4.421, 19.694], [6.618, 4.497, 21.974], [3.089, 5.488, 15.275], [10.407, 9.831, 20.112], [2.139, 7.459, 16.445], [4.09, 0.995, 21.779], [6.941, 6.245, 23.792], [4.131, 9.746, 23.737], [7.648, 0.749, 17.34], [0.961, 9.688, 18.355], [8.085, 0.996, 23.361], [7.829, 9.84, 19.78], [4.131, 6.243, 23.733], [8.09, 7.995, 23.363], [1.374, 7.995, 21.973], [2.836, 4.493, 23.363], [6.938, 2.747, 23.79], [6.621, 7.994, 21.975], [5.5, 2.747, 22.263], [6.94, 9.744, 23.79], [8.958, 1.007, 19.724], [2.319, 0.691, 18.763], [5.502, 9.744, 22.264], [5.266, 1.269, 18.047], [4.733, 8.168, 17.717], [0.251, 2.746, 22.26], [8.184, 4.196, 16.74], [8.088, 4.496, 23.363], [1.365, 0.995, 21.973], [10.107, 3.807, 15.991], [0.253, 6.246, 22.264], [5.309, 2.741, 20.239], [4.218, 7.366, 15.922], [4.096, 8.001, 21.782], [4.128, 2.745, 23.732], [1.074, 9.788, 14.133], [3.285, 0.963, 15.375], [5.2, 6.78, 11.202], [7.059, 6.004, 17.351], [8.033, 2.778, 19.253], [0.931, 6.152, 11.419], [3.756, 2.778, 13.188], [7.066, 9.377, 13.463], [5.947, 6.597, 15.693], [1.494, 2.98, 16.49], [3.487, 3.085, 15.318], [7.545, 8.031, 17.965], [10.218, 1.052, 18.144], [3.4, 6.834, 12.238], [5.332, 6.318, 20.179], [1.133, 6.401, 18.272], [6.33, 9.744, 18.208], [6.364, 2.597, 13.281], [8.846, 9.688, 14.624]]}, "structure_after_r2SCAN": {"cell_angstrom": [10.5, 10.5, 29.0], "elements": "O Si O Si O O O Si Si Si Si O O O O O O O Si O O O O O O O O Si Si O O O Si Si Si Si O O O O O Si O Si Si O O Si O O O Si Si Si O O Si O O O O O O O O O O Si Si O O Si O O O O Hf O Hf O Hf O O O O O O O Hf O O O O Hf O Hf Hf Hf Hf Hf O O O O O O O O Hf Hf O O O O O O O O Hf Hf O O Hf O Hf O O Hf O Hf O Hf O O Hf O Hf O Hf Hf O Hf O O Sr O Yb Yb O O O Yb O O Yb O O O O Yb Yb Sr O", "tags": "1110001101110111100011001101110100101100111100011110000000010000010000011221121111111212211212212211222212111121112221121222222221121121221211221111111111111111111", "positions_angstrom": [[9.056, 2.155, 12.497], [1.31, 6.3, 15.265], [6.346, 2.755, 9.567], [8.991, 2.382, 6.31], [5.299, 9.043, 7.209], [9.316, 6.219, 5.224], [-0.312, 4.263, 18.09], [8.683, 0.889, 11.534], [4.609, 7.704, 7.792], [1.785, 7.094, 12.338], [2.787, 1.752, 12.29], [1.649, 10.301, 10.046], [9.418, 9.768, 7.572], [9.953, 10.35, 11.676], [7.036, 5.391, 9.641], [5.843, 4.424, 11.669], [4.468, 4.88, 9.581], [3.86, 3.095, 8.098], [1.38, 1.75, 6.669], [6.755, 5.609, 5.217], [1.061, 7.003, 13.823], [4.608, 7.674, 9.387], [10.026, 8.776, 5.223], [5.055, 3.831, 5.958], [1.191, 1.879, 12.735], [8.559, 1.307, 9.976], [8.08, 2.36, 7.664], [5.946, 4.241, 10.093], [0.531, 4.978, 10.366], [7.272, 0.406, 12.074], [10.437, 7.407, 7.422], [3.016, 1.839, 10.665], [5.292, 5.45, 5.89], [2.692, 6.386, 6.241], [2.639, 0.877, 9.378], [8.342, 5.941, 8.85], [-0.008, 5.719, 15.973], [9.742, 5.474, 9.532], [0.071, 2.704, 6.583], [8.96, 0.892, 5.606], [1.836, 4.422, 9.58], [0.561, 9.486, 10.846], [0.082, 3.761, 11.299], [3.901, 0.016, 14.318], [9.948, 10.167, 6.074], [8.339, 5.241, 7.409], [8.464, 3.611, 5.391], [7.383, 1.659, 8.919], [3.221, 0.243, 12.794], [3.581, 8.951, 14.696], [8.997, 2.041, 15.337], [4.161, 2.634, 6.576], [5.199, 0.071, 7.724], [8.218, 5.172, 5.79], [0.951, 0.298, 6.071], [2.693, 2.35, 5.904], [10.4, 7.28, 5.791], [2.547, 5.174, 7.334], [3.906, 0.121, 8.703], [10.296, 8.531, 9.835], [8.208, 7.57, 8.691], [5.4, 6.366, 7.257], [3.919, 6.022, 5.207], [6.625, 0.3, 8.432], [1.715, 1.569, 8.233], [1.322, 8.635, 11.983], [4.995, 1.237, 6.598], [9.597, 8.398, 8.422], [3.162, 4.442, 8.662], [3.12, 7.67, 7.135], [1.366, 6.71, 5.39], [-0.048, 2.979, 12.687], [5.274, 2.938, 15.625], [1.185, 9.741, 23.671], [1.186, 6.243, 23.675], [-0.087, 3.909, 13.988], [4.014, 4.537, 19.499], [1.183, 2.741, 23.671], [6.279, 2.671, 17.281], [-0.454, 6.186, 20.026], [3.674, 1.212, 19.52], [7.641, 5.961, 19.237], [1.736, 8.288, 19.064], [9.778, 8.054, 18.052], [4.485, 9.735, 19.859], [3.59, 4.494, 21.662], [5.323, 4.378, 17.99], [8.839, 4.499, 21.66], [2.335, 7.992, 23.247], [5.488, 0.227, 14.27], [0.255, 10.048, 16.37], [8.843, 7.991, 21.662], [-0.41, 2.662, 20.076], [2.332, 0.992, 23.244], [6.11, 0.994, 21.858], [0.847, 2.483, 18.394], [-0.251, 9.741, 22.142], [5.0, 6.243, 22.146], [3.568, 7.788, 19.473], [8.405, 7.91, 19.441], [8.836, 0.998, 21.659], [0.865, 4.494, 21.857], [8.876, 9.745, 23.61], [8.874, 2.746, 23.611], [2.717, 5.922, 18.784], [8.878, 6.243, 23.617], [2.588, 3.083, 19.105], [6.401, 7.788, 12.284], [8.911, 0.309, 16.122], [8.804, 4.414, 19.578], [6.114, 4.495, 21.856], [2.706, 5.43, 15.268], [9.955, 9.841, 20.024], [1.748, 7.455, 16.352], [3.586, 0.993, 21.661], [6.437, 6.243, 23.674], [3.627, 9.744, 23.619], [7.278, 0.746, 17.256], [0.55, 9.681, 18.309], [7.581, 0.994, 23.243], [7.396, 9.82, 19.664], [3.627, 6.241, 23.615], [7.586, 7.992, 23.246], [0.87, 7.993, 21.855], [2.332, 4.491, 23.245], [6.433, 2.745, 23.672], [6.117, 7.992, 21.857], [4.996, 2.744, 22.145], [6.436, 9.742, 23.672], [8.511, 0.983, 19.617], [1.886, 0.682, 18.729], [4.998, 9.742, 22.146], [4.875, 1.26, 17.972], [4.311, 8.165, 17.621], [-0.253, 2.744, 22.142], [7.818, 4.168, 16.676], [7.584, 4.494, 23.245], [0.861, 0.992, 21.855], [9.779, 3.782, 15.934], [-0.251, 6.244, 22.146], [4.854, 2.744, 20.139], [3.816, 7.365, 15.836], [3.592, 7.999, 21.664], [3.623, 2.743, 23.614], [0.913, 9.807, 14.159], [2.995, 0.973, 15.242], [5.088, 6.723, 11.216], [6.66, 5.967, 17.234], [7.602, 2.767, 19.168], [0.978, 6.197, 11.296], [3.607, 2.834, 13.157], [6.892, 9.348, 13.417], [5.532, 6.594, 15.6], [1.111, 2.93, 16.453], [3.166, 3.094, 15.25], [7.119, 8.007, 17.856], [9.8, 1.045, 18.067], [3.335, 6.859, 12.377], [4.866, 6.311, 20.079], [0.707, 6.407, 18.177], [5.916, 9.734, 18.097], [6.213, 2.596, 13.305], [8.63, 9.651, 14.596]]}, "run_times": ["melt and quench of 2 cells with the learned potential PET-MAD, 64 runs (163 atoms): 2,283 to 5,986 s each on 4 vCPUs (AMD EPYC, Intel Xeon).", "r²SCAN relaxation in VASP, 127 runs (163 atoms): 1,312 to 5,011 s each on 16 vCPUs (AMD EPYC, Intel Xeon).", "HSE06 single point in VASP, 4 runs (163 atoms): 970 to 1,998 s each on 16 vCPUs (AMD EPYC)."]}